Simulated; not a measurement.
{"formula": "HgCdTe2", "space_group": "Pmn2_1", "property": "phonon spectrum", "method": {"name": "harmonic phonons by finite displacements in r²SCAN+rVV10", "program": "The DFT code for the forces and phonopy 4.13 for the interpolation, with our own scripts for the force constants and sums", "known_error": "In our tests of r²SCAN on insulators without moments, the highest optical frequency at Γ, without any longitudinal shift, was typically 1.3% from the measured one (91 crystals) and the entropy at 298 K 1.2% (62), with nine in ten within about 6 and 4%, but one soft polar mode was 30% too low."}, "notes": ["The force constants are from frozen waves at 8 distinct wavevectors, on a superlattice that is at least 9 Å across.", "The LO–TO splitting is from Born charges and ε∞ found by perturbation theory with r²SCAN.", "The optical frequencies at Γ are without the shift of the longitudinal modes.", "The sums over the modes are given whether or not the crystal survives to each temperature, and leave out anharmonicity and thermal expansion.", "An instability between the calculated wavevectors could be missed, as could a weak one to a uniform strain.", "The Debye temperature is that of a Debye spectrum with the same mean frequency, and can lie far from the usual one, which rests on the sound waves.", "The dispersion's lines are in the reciprocal axes of the conventional cell, and run from Γ up to the wave that doubles the primitive cell. A point with * is interpolated, which is least sure for the lowest branches, and can make a real mode imaginary. At ζ = 0 the longitudinal modes have their shift for that direction. On a superlattice under 10 Å across, a low mode with * can be off by half or more, as one was in our test of HfVGe. Here the interpolation may well make the lowest modes too soft.", "Wavevectors q are in the reciprocal axes of the conventional cell.", "The values leave out spin–orbit coupling.", "The remaining notes are on the crystal's structure and ground state.", "The ground state's two gaps alone don't show whether spin–orbit coupling has inverted the bands.", "With spin–orbit coupling a gap in r²SCAN+rVV10 is usually too narrow, unless the bands are inverted, so it needn't be nearer the real one than the gap without."], "caution": "Some of these results are doubtful; see the notes after them.", "values": {"has_imaginary_modes": false, "highest_frequency_cm-1": 157, "optical_frequencies_at_gamma_cm-1": [13, 20, 20, 27, 31, 35, 84, 88, 103, 116, 117, 123, 124, 124, 131, 142, 142, 145, 146, 147, 153], "highest_longitudinal_frequency_at_gamma_cm-1": 157, "frequencies_at_zone_boundary_cm-1": {"q = (1/2, 1/2, 0)": [15, 15, 22, 22, 28, 28, 42, 42, 82, 82, 103, 103, 125, 125, 125, 125, 135, 135, 143, 143, 145, 145, 154, 154], "q = (0, 1/2, 0)": [16, 17, 21, 23, 25, 31, 35, 36, 55, 60, 88, 100, 116, 117, 126, 126, 127, 134, 144, 145, 146, 148, 154, 154], "q = (1/2, 1/2, 1/2)": [16, 16, 20, 20, 28, 28, 31, 31, 89, 89, 105, 105, 127, 127, 131, 131, 134, 134, 141, 141, 145, 145, 149, 149], "q = (1/2, 0, 1/2)": [17, 17, 26, 26, 34, 34, 40, 40, 86, 86, 101, 101, 125, 125, 130, 130, 136, 136, 139, 139, 147, 147, 152, 152], "q = (0, 0, 1/2)": [18, 18, 19, 19, 24, 24, 26, 26, 66, 66, 95, 95, 120, 120, 125, 125, 131, 131, 143, 143, 145, 145, 154, 154], "q = (0, 1/2, 1/2)": [21, 21, 27, 27, 31, 31, 35, 35, 72, 72, 83, 83, 121, 121, 126, 126, 132, 132, 144, 144, 147, 147, 153, 153], "q = (1/2, 0, 0)": [22, 22, 29, 29, 38, 38, 43, 43, 78, 78, 100, 100, 121, 121, 127, 127, 138, 138, 140, 140, 149, 149, 154, 154]}, "dispersion_cm-1": {"(ζ, 0, 0)": {"ζ = 0": [0, 0, 0, 13, 19, 21, 27, 31, 35, 84, 88, 103, 117, 123, 124, 124, 127, 131, 142, 142, 146, 147, 153, 155], "ζ = 1/8*": [6, 8, 18, 22, 26, 29, 31, 36, 36, 85, 87, 102, 118, 122, 123, 127, 129, 132, 140, 142, 147, 149, 152, 155], "ζ = 1/4*": [14, 15, 24, 30, 31, 32, 39, 48, 51, 85, 88, 101, 121, 121, 123, 127, 133, 133, 139, 141, 147, 151, 153, 155], "ζ = 3/8*": [17, 23, 28, 29, 34, 35, 42, 49, 67, 84, 95, 101, 121, 121, 126, 126, 137, 137, 139, 141, 149, 149, 154, 154], "ζ = 1/2": [22, 22, 29, 29, 38, 38, 43, 43, 78, 78, 100, 100, 121, 121, 127, 127, 138, 138, 140, 140, 149, 149, 154, 154]}, "(0, ζ, 0)": {"ζ = 0": [0, 0, 0, 13, 19, 20, 27, 31, 35, 84, 88, 106, 116, 117, 123, 124, 125, 140, 142, 145, 146, 147, 148, 156], "ζ = 1/8*": [5, 6, 14, 15, 21, 24, 27, 31, 34, 82, 89, 105, 116, 117, 124, 124, 125, 138, 144, 145, 146, 147, 149, 156], "ζ = 1/4*": [11, 12, 15, 22, 26, 29, 31, 33, 35, 76, 88, 104, 116, 117, 125, 125, 126, 136, 144, 146, 146, 146, 150, 156], "ζ = 3/8*": [15, 16, 17, 23, 27, 31, 34, 34, 46, 68, 88, 102, 116, 117, 125, 126, 127, 134, 144, 146, 146, 147, 152, 155], "ζ = 1/2": [16, 17, 21, 23, 25, 31, 35, 36, 55, 60, 88, 100, 116, 117, 126, 126, 127, 134, 144, 145, 146, 148, 154, 154]}, "(0, 0, ζ)": {"ζ = 0": [0, 0, 0, 13, 19, 20, 27, 31, 36, 85, 88, 103, 116, 122, 124, 124, 131, 133, 142, 142, 145, 146, 153, 157], "ζ = 1/8*": [6, 7, 14, 18, 20, 21, 27, 29, 34, 86, 87, 102, 116, 122, 124, 125, 131, 132, 142, 142, 145, 146, 152, 157], "ζ = 1/4*": [12, 12, 16, 20, 23, 27, 27, 29, 38, 83, 89, 100, 117, 123, 123, 125, 132, 132, 142, 143, 145, 146, 152, 156], "ζ = 3/8*": [16, 16, 17, 20, 25, 25, 26, 27, 53, 77, 92, 97, 118, 121, 124, 126, 131, 132, 143, 143, 145, 145, 152, 155], "ζ = 1/2": [18, 18, 19, 19, 24, 24, 26, 26, 66, 66, 95, 95, 120, 120, 125, 125, 131, 131, 143, 143, 145, 145, 154, 154]}}, "density_of_states": {"bin_width_cm-1": 10, "percent_of_modes": [2, 6, 13, 9, 4, 1, 1, 2, 5, 4, 3, 1, 16, 10, 15, 8]}, "mean_frequency_cm-1": 92, "mean_frequency_by_element_cm-1": {"Hg": 58, "Cd": 94, "Te": 107}, "debye_temperature_of_the_mean_frequency_K": 176, "widest_gap_cm-1": 9, "branch_groups": [{"branches": 12, "range_cm-1": [0, 107], "kinetic_energy_percent": {"Hg": 41, "Te": 31, "Cd": 28}}, {"branches": 12, "range_cm-1": [116, 157], "kinetic_energy_percent": {"Te": 69, "Cd": 22}}], "zero_point_energy_meV_per_atom": 17.1, "vibrational_free_energy_meV_per_atom": {"50 K": 14, "100 K": 3, "200 K": -33, "298 K": -82, "600 K": -274, "1000 K": -589}, "vibrational_entropy_J_per_K_mol_atoms": {"50 K": 14.1, "100 K": 26.6, "200 K": 42.3, "298 K": 51.9, "600 K": 69.2, "1000 K": 81.9}, "isochoric_heat_capacity_J_per_K_mol_atoms": {"50 K": 14.4, "100 K": 21.0, "200 K": 23.8, "298 K": 24.4, "600 K": 24.8, "1000 K": 24.9}, "isochoric_specific_heat_at_298_K_J_per_g_K": 0.172, "mean_on_site_force_constant_N_per_m": {"Hg": 62, "Cd": 76, "Te": 103}, "rms_displacement_along_one_axis_at_298_K_Å": null, "rms_displacement_along_one_axis_at_0_K_Å": null, "rms_displacement_by_axis_at_298_K_Å": null}, "structure": {"cell": {"a": 4.604, "b": 7.965, "c": 7.568}, "sites": [["Hg", "2a", 0, 0.0829, 0], ["Cd", "2a", 0, 0.4177, 0.4997], ["Te", "2a", 0, 0.0841, 0.3739], ["Te", "2a", 0, 0.4173, 0.8729]], "relaxed_in": "r²SCAN+rVV10", "starting_structure": "a calculated one from the Alexandria database"}, "ground_state": {"method": "r²SCAN+rVV10", "program": "dft", "energy_above_hull_meV_per_atom": 9, "magnetic_order": "none"}, "notes_on_the_results": {"notes": ["No mode is imaginary at the wavevectors that were calculated. Between them the interpolation dips to 5i cm⁻¹ in a few modes, which is probably its own error. Calculated directly at q = (1/3, 1/2, 1/3), where it gave 5i, the lowest mode is 18 cm⁻¹. The interpolation dips at q = (1/8, 1/8, 0) too, where there is no direct result.", "The zone's boundary is listed only where a wave doubles the cell. The softest mode there has 69% of its kinetic energy on Hg and 25% on Te. Hg moves furthest.", "The displacements are unsettled and may be far off, and the sums at 50 to 200 K are less sure than the rest, since they rest on the longest waves, which the interpolation makes too soft.", "The remaining notes are on the crystal's structure and ground state.", "In r²SCAN+rVV10, a gap as narrow as this crystal's is often half the real one, or less."]}, "run_times": {"this_property": ["r²SCAN+rVV10 single point, 2 runs (8 atoms): 56 s (192 k-points) and 57 s (216 k-points) on 4 vCPUs (AMD EPYC).", "r²SCAN+rVV10 single point, 76 runs: from 19 s (8 atoms, 192 k-points) to 4.9 min (48 atoms, 36 k-points) on 16 vCPUs (AMD EPYC), summing to 93 min.", "r²SCAN DFPT permittivity and Born charges with their ground state (8 atoms, 144 k-points, further k-points of its own for the field's response): 83 s on 16 vCPUs (AMD EPYC).", "phonopy, phonon spectrum and thermal properties from given force constants (8 atoms): 2 s on 4 vCPUs (Intel Xeon).", "phonopy, phonon density of states from given force constants (8 atoms): 1 s on 4 vCPUs (Intel Xeon).", "phonopy, phonon dispersion from given force constants (8 atoms): 2 s on 4 vCPUs (Intel Xeon).", "Together these used 25 vCPU-hours."]}}